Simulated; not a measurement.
{"formula": "Na4Ce3TbS8", "space_group": "R-3m", "property": "magnetic ground state among collinear orders", "method": {"name": "r²SCAN", "program": "our DFT code", "known_error": "On compounds of Ce, Yb and the actinides in our tests, it told rightly whether a magnet has a net moment or is an antiferromagnet in 29 of 41, and gave moments to 30 of 43 that have no magnetic order. Its competing phases and elements may have used any of our builds. Put on one zero, their energies agreed within 0.13 meV per atom in nine of ten, but about one magnetic run in fifty ended in another state."}, "notes": ["The moments are spins alone, and a site's is that within a sphere whose radius is about 0.4 of its atom's shortest bond.", "Tb is calculated as trivalent, with its 4f electrons held in the core, so their moment and levels are left out. Its PAW file is pslibrary's, regenerated with an added f projector that was set by agreement with VASP.", "r²SCAN leaves the 4f electron of trivalent Ce at the Fermi level, which can make an insulator a metal. A partly filled 4f shell has several states in r²SCAN, and a calculation can end in one that is up to 0.1 eV per atom above the lowest.", "Beside the open 4f shell of trivalent Ce, Eu or Yb, the gap in r²SCAN usually opens at the 4f levels, and was 4 to 8 times too narrow in our tests on five oxides.", "The moment on Ce is the spin alone, without the orbital moment, which opposes the spin and is usually larger."], "caution": "Some of these results are doubtful; see the notes after them.", "structure": {"cell": {"a": 8.249, "c": 19.869}, "sites": [["Na", "3a", 0, 0, 0], ["Na", "9e", 0.5, 0, 0], ["Ce", "9d", 0.5, 0, 0.5], ["Tb", "3b", 0, 0, 0.5], ["S", "6c", 0, 0, 0.2455], ["S", "18h", 0.1626, 0.8374, 0.5774]], "relaxed_in": "r²SCAN", "starting_structure": "a calculated one from the Alexandria database"}, "values": {"magnetic_order_without_the_4f_moments_of_Tb": "ferromagnetic", "kind_of_order_is_decided_in_this_method": false, "net_moment_without_the_4f_moments_of_Tb_μB_per_formula_unit": 3.0, "magnetisation_without_the_4f_moments_of_Tb_T": 0.09, "site_moments_without_the_4f_moments_of_Tb_μB": {"Ce": 0.99}, "list_of_orders": [{"order": "parallel spins", "energy_meV_per_magnetic_atom": 0}, {"order": "spins opposed in none of the Ce–Ce pairs at 4.12 Å, all at 7.04 Å and none at 7.14 Å", "energy_meV_per_magnetic_atom": 0.0}, {"order": "spins opposed in 2/3 of the Ce–Ce pairs at 4.12 Å, 1/3 at 7.04 Å and 1/3 at 7.14 Å", "energy_meV_per_magnetic_atom": 0.2}, {"order": "spins opposed in 2/3 of the Ce–Ce pairs at 4.12 Å, 2/3 at 7.04 Å and 1/3 at 7.14 Å", "energy_meV_per_magnetic_atom": 0.2}]}, "ground_state": {"method": "r²SCAN", "program": "our DFT code", "energy_above_hull_meV_per_atom": 4}, "notes_on_the_results": {"notes": ["By their coarse meshes of k-points, the list's energies can be several meV off.", "The magnetic order is undecided, since the lowest states are too close to rank with confidence. One of them has opposed spins and no net moment, and the values are for another.", "This is the lowest state found from seven collinear starts. The list's distances and energies, per Ce, are from rougher runs with fewer k-points, on the structure relaxed from parallel spins. With the full k-points, and relaxed only where that promised a gain, the best other state lies within 0.1 meV per Ce of it. The gap depends on the order: in r²SCAN and on the same k-points, another state, with opposed spins and no net moment, has a gap that is 0.06 eV wider. The list leaves out further states, from +0.3 up."]}}